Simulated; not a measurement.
{"formula": "Rb2Y2Te3Se", "space_group": "P3m1", "property": "Bader charges", "method": {"name": "r²SCAN+rVV10, with Bader's analysis of the density", "program": "our DFT code", "known_error": "In our tests on over 100 crystals, our DFT code's and VASP's mean charges of an element differed by 0.01 e in the median, and by about 0.3 e at most, in perchlorates, where our DFT code's match a calculation with all the electrons."}, "notes": ["Sites are numbered by element in the order of the structure's list, and are given only where an element's atoms differ by 0.05 e or more.", "A Bader charge is not an oxidation state: in a salt it's usually smaller, and in an alloy it also counts how the atoms share the space.", "Our own script averages the atoms' charges, and gives any maximum of the density on a bond between two like atoms of a non-metal or metalloid to those atoms.", "The values leave out spin–orbit coupling.", "The remaining notes are on the crystal's structure and ground state.", "The gap in r²SCAN+rVV10 is typically 20 to 30% too narrow, by our tests.", "With spin–orbit coupling a gap in r²SCAN+rVV10 is usually too narrow, so it needn't be nearer the real one than the gap without."], "structure": {"cell": {"a": 4.403, "c": 16.685}, "sites": [["Rb", "1a", 0, 0, 0], ["Rb", "1b", "1/3", "2/3", 0.4863], ["Y", "1c", "2/3", "1/3", 0.2286], ["Y", "1c", "2/3", "1/3", 0.7432], ["Te", "1a", 0, 0, 0.334], ["Te", "1a", 0, 0, 0.6388], ["Te", "1b", "1/3", "2/3", 0.8476], ["Se", "1b", "1/3", "2/3", 0.141]], "relaxed_in": "r²SCAN+rVV10", "starting_structure": "a calculated one from the Open Quantum Materials Database"}, "values": {"mean_charges_e": {"Rb": 0.78, "Y": 1.91, "Te": -1.32, "Se": -1.41}, "charges_of_unlike_sites_e": {"Y1": 1.94, "Y2": 1.88}, "mean_basin_volumes_Å3": {"Rb": 29.2, "Y": 16.3, "Te": 48.7, "Se": 41.4}}, "ground_state": {"method": "r²SCAN+rVV10", "program": "our DFT code", "energy_above_hull_meV_per_atom": 14, "magnetic_order": "none"}, "run_times": {"this_property": ["Our DFT code, r²SCAN+rVV10 single point with Bader charges (8 atoms, 225 k-points): 51 s on 4 vCPUs (Intel Xeon)."]}}